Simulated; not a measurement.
{"formula": "Cu2ZnGe0.5Sn0.5S4", "space_group": "I-42m", "property": "random alloy", "of": {"alloy": "Cu2ZnGe1-xSnxS4", "x": 0.5}, "method": {"name": "r²SCAN on a special quasirandom cell of 128 atoms, at 0 K and without the entropy of mixing; the gap is HSE06's without spin–orbit coupling, self-consistent on one k-point, plus what a dense mesh adds in the end members, and with degenerate band edges averaged", "program": "The DFT code, and icet 4.0 for the arrangement", "known_error": "In our tests on 80 compounds of Cu or Ag, HSE06 missed the measured gap by 0.35 eV on average, and was usually too narrow; in 15 alloys, mostly of tetrahedral semiconductors, its bowing was 0.2 eV off on average."}, "notes": ["In our tests two codes' mixing energies differed by up to 1.3 meV per atom, which here would be 0.04 eV in the interaction parameter.", "The distances are means over each shared site's 4 nearest atoms.", "The formation energy is relative to fcc Cu, hcp Zn, diamond Ge, grey Sn and orthorhombic S₈.", "Coordinates of k are in the reciprocal axes of the conventional cell."], "values": {"band_gap_eV": 1.38, "band_gap_with_spin_orbit_eV": null, "gap_type": "direct", "valence_top_at": "Γ", "conduction_bottom_at": "Γ", "gaps_to_the_conduction_edge_at_other_points_eV": {"zone-boundary point k = (0.5, 0.5, 0)": 1.7}, "bowing_at_this_x_eV": 0.1, "end_members_gaps_in_this_structure_eV": {"Cu2ZnGeS4": 1.64, "Cu2ZnSnS4": 1.16}, "mixing_energy_meV_per_atom": 2.4, "interaction_parameter_eV_per_shared_site": 0.077, "formation_energy_eV_per_atom": -0.564, "density_g_per_cm3": 4.51, "volume_Å3_per_atom": 19.16, "volume_above_vegards_law_percent": 0.0, "mean_nearest_neighbour_distances_Å": {"Ge–S": 2.27, "Sn–S": 2.43}}, "measured": ["Measured on undoped Cu2ZnSn0.5Ge0.5S4 (alloy, I-4): band gap 1.9 eV (spectroscopic ellipsometry at room temperature).", "Measured on undoped Cu2ZnSn0.5Ge0.5S4 (alloy, I-4): band gap 1.94 eV (UV-vis diffuse reflectance)."], "structure": {"cell": {"a": 5.34, "c": 10.748}, "sites": [["Cu", "4d", 0, 0.5, 0.25], ["Zn", "2a", 0, 0, 0], [{"Ge": 0.5, "Sn": 0.5}, "2b", 0, 0, 0.5], ["S", "8i", 0.25, 0.25, 0.3701]], "relaxed_in": "r²SCAN", "starting_structure": "one between the relaxed Cu2ZnGeS4 and Cu2ZnSnS4, both begun in the structure of Cu2ZnGeS4, which is a calculated one from the Materials Project"}, "ground_state": {"method": "r²SCAN", "program": "dft", "energy_above_hull_meV_per_atom": 9}, "notes_on_the_results": {"notes": ["The gap with spin–orbit coupling has no value, since an end member's gap in r²SCAN is too narrow for the coupling's change to be told. Taken as it stands, the coupling's change of −0.02 eV would give 1.36 eV.", "Among measured and predicted phases the hull is of Cu3GeS4 (I-42m), ZnS (F-43m), Cu3SnS4 (I-42m) and SnS (Pnma), and lies 7 meV per atom below the end members in this structure, from which the mixing energy is taken.", "The structure is the supercell's average, in Cu2ZnGeS4's symmetry, and the atoms lie up to 0.09 Å from its sites. A learned potential took the relaxation's first steps, and DFT finished it."]}, "run_times": {"this_property": ["r²SCAN single point, 10 runs (8 atoms): from 7 s (245 k-points) to 20 s (75 k-points, spin-polarised) on 4 vCPUs, summing to 1.9 min.", "r²SCAN relaxation, 2 runs (8 atoms, 147 k-points, 4 steps): 9 to 15 s each on 4 vCPUs.", "r²SCAN relaxation (128 atoms, 2×2×2 k-mesh, 4 steps): 2.9 min on 16 vCPUs (AMD EPYC).", "r²SCAN single point with band energies, 7 runs (8 atoms): from 4 s (147 k-points, bands at 3 k-points) to 20 s (147 k-points, bands at 90 k-points) on 4 vCPUs, summing to 77 s.", "r²SCAN single point with band energies (128 atoms, 1 k-point, bands at 2 k-points): 37 s on 16 vCPUs (AMD EPYC).", "The learned potential PET-MAD, first guess at the structure, which DFT may not use (8 atoms): 11 s on 4 vCPUs (Intel Xeon).", "The learned potential PET-MAD, relaxations of the shaken end members, with the choice of their supercell (128 atoms): 43 s on 4 vCPUs (Intel Xeon).", "HSE06 single point with band energies, 4 runs (8 atoms, bands at 2 k-points): from 21 s (16 k-points) to 39 s (5×5×5 k-mesh) on 16 vCPUs (AMD EPYC), summing to 2.0 min.", "icet and the learned potential PET-MAD, search for a special quasirandom structure, and its relaxation to start DFT from (128 atoms): 27 s on 4 vCPUs (Intel Xeon).", "r²SCAN+SOC single point with band energies, 2 runs (8 atoms, 16 k-points, bands at 2 k-points): 19 to 20 s each on 4 vCPUs (AMD EPYC).", "HSE06 single point with unfolded bands (128 atoms, 1 k-point, bands at 2 k-points): 31 min on 32 vCPUs (AMD EPYC).", "Together these used 18 vCPU-hours.", "Its runs, timed or not, include those on its pure end members."]}}